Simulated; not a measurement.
{"material": "amorphous SiO₂/largely crystalline HfO₂ with an oxide layer of 75% Ac and 25% Ce", "family": "dipole layers between amorphous silica and largely crystalline hafnia", "design": {"dopant": "Ac", "codopant": "Ce", "share": 25}, "added_cations_1e14_per_cm2": {"Ac": 5.44, "Ce": 1.81}, "method": "Learned potentials made this structure. NEP89 quenched the two films, and PET-MAD relaxed them, and then, with every mass set to 25 u, melted the middle of the stack at 5000 K, held it at 3200 K for 4.5 ps, cooled it to 1400 K in 9 ps and then to 100 K, and relaxed it. r²SCAN at 500 eV (PAW, Γ point, dipole correction) then relaxed it for up to 12 steps, towards 0.12 eV/Å. Atoms tagged 0 stayed where the potentials put them, and those tagged 2 moved as one body. The undoped stacks' and crystalline oxides' values were calculated beforehand in the DFT code, with the same PAW files. A threshold shift is the vacuum step of a blank, which is the same stack with a layer of HfO₂, less this stack's.", "check_against_measurements": "This method missed its check: for six elements, differences between mean shifts were 0.32 V off, where 0.25 was allowed and predicting no change gives 0.44. That supports a large change's direction, and not its size. The other quantities are unchecked. No measured shift was compared for Ac. No measured shift was compared for Ce.", "limits": "There is no silicon channel, gate metal or fixed charge, and the layer was put at the interface by hand. The potentials have no explicit long-range electrostatics. PET-MAD's energies favour large dipoles more than r²SCAN's do, so it probably exaggerates differences between layers. The slab's free faces can set its gap. The melt's height is fixed by an assumed volume for each oxide, which the added thickness mostly repeats.", "note": "This is one small glass. Its step scatters from glass to glass by 0.6 to 1.2 V, depending on the layer, so only the mean of many is a prediction. A state's shares are as the DFT code divides it among the atoms, and another division would give other shares.", "zero_of_the_shifts": "The blank only adds HfO₂ to HfO₂, which should shift nothing, yet its vacuum step lies 0.26 ± 0.05 V from that of the stack with no layer, for an unknown cause. So the zero of these shifts is unsure by about that much, and those from the blank were mostly more negative than the measured ones.", "threshold_shift_of_all_cells_V": {"mean": -0.518, "standard_error": 0.067, "cells": 126, "mean_from_the_stack_with_no_layer": -0.249}, "r2SCAN": {"vacuum_step_hafnia_less_silica_eV": -0.445, "slab_gap_eV": 1.879, "highest_filled_state_shares": {"O": 0.92, "Si": 0.0, "Hf": 0.02, "Ac": 0.04, "Ce": 0.02}, "lowest_empty_state_shares": {"O": 0.05, "Si": 0.0, "Hf": 0.0, "Ac": 0.0, "Ce": 0.95}, "threshold_shift_V": -0.938, "largest_force_left_eV_per_angstrom": 0.251, "dopants": {"Ac": {"effective_coordination_number": 5.85, "oxygen_bond_angstrom": 2.554, "share_of_its_oxygens_on_Si": 0.39, "share_of_its_oxygens_on_Hf": 0.61}, "Ce": {"effective_coordination_number": 6.65, "oxygen_bond_angstrom": 2.305, "share_of_its_oxygens_on_Si": 0.33, "share_of_its_oxygens_on_Hf": 0.5}}, "Si_O_Si_bridges": 43, "oxygens_on_one_Si": 10, "O_O_bonds": 0}, "structure_from_the_learned_potentials": {"cell_angstrom": [10.5, 10.5, 30.0], "elements": "O O O O O O O O Si O Si O O O Si O Si O O Si O Si O O Si Si Si O O O Si O O O Si O Si O O O Si O O O O O O O O Si Si Si Si O Si O O O O Si O O Si O Si O Si O O O Si Si Hf O O Hf Hf O O O O Hf O O O O O Hf O Hf O O O O Hf O O Hf O Hf O Hf O O O O O O Hf O O O O Hf Hf Hf O Hf O O Hf O O O Hf O Hf O O O Hf Hf O O Hf O Hf O O O Hf O Hf O Ac Ac O O O O O Ce O Ac O O O O O Ac O O Ac Ce Ac", "tags": "001010101101101100101000000111100101010101101000101000101111001110101011212122221212212111121121211212122211222212112122112122122122112111121211111111111111111111111", "positions_angstrom": [[5.346, 7.885, 5.64], [6.791, 5.822, 6.041], [3.887, 1.394, 11.701], [0.037, 2.566, 6.856], [7.909, 8.961, 12.695], [3.437, 4.273, 8.275], [8.004, 1.78, 13.27], [1.665, 0.792, 5.888], [4.327, 6.356, 12.633], [5.872, 0.258, 10.268], [1.586, 2.216, 6.65], [9.677, 7.833, 10.85], [1.97, 9.133, 11.159], [2.336, 8.826, 7.387], [7.181, 10.128, 9.442], [2.244, 3.169, 10.525], [7.77, 0.373, 6.489], [4.191, 5.452, 6.017], [0.162, 4.156, 16.039], [1.474, 7.513, 7.863], [7.021, 4.235, 12.91], [8.383, 5.905, 6.31], [7.542, 0.557, 8.085], [5.347, 9.317, 7.837], [9.937, 8.491, 6.1], [5.214, 8.133, 8.951], [2.143, 9.734, 6.026], [2.416, 3.229, 13.235], [4.128, 8.199, 10.11], [6.26, 2.45, 11.372], [1.336, 10.114, 12.281], [5.153, 6.782, 8.036], [8.458, 3.424, 8.176], [5.5, 2.081, 13.866], [2.932, 2.97, 9.09], [4.866, 7.763, 13.22], [5.375, 6.476, 6.439], [5.36, 5.705, 11.578], [8.534, 5.994, 7.936], [2.921, 6.662, 11.821], [9.028, 3.075, 6.678], [7.185, 0.008, 14.97], [9.709, 5.22, 10.096], [8.937, 9.77, 6.19], [0.084, 5.938, 12.55], [9.098, 7.178, 5.564], [3.725, 9.862, 5.585], [1.899, 6.135, 7.083], [8.5, 10.176, 10.403], [8.52, 4.809, 9.046], [9.041, 9.148, 11.561], [2.922, 4.879, 6.844], [5.168, 9.394, 6.208], [10.449, 7.977, 7.555], [8.184, 1.336, 14.863], [0.84, 8.941, 5.321], [6.717, 8.522, 9.563], [2.257, 9.905, 13.58], [1.33, 1.157, 11.849], [2.465, 2.317, 11.939], [6.382, 10.398, 5.775], [2.355, 1.893, 8.037], [2.645, 7.777, 10.65], [4.442, 2.341, 9.356], [6.672, 2.661, 12.933], [8.192, 1.866, 5.981], [5.093, 1.654, 10.613], [2.261, 3.598, 6.053], [1.778, 7.201, 9.424], [8.988, 4.465, 5.826], [9.583, 6.279, 11.366], [6.901, 5.189, 11.564], [3.935, 2.419, 24.253], [9.474, 4.158, 20.837], [2.646, 4.172, 24.623], [5.438, 7.39, 19.388], [1.27, 4.17, 23.154], [0.148, 9.421, 22.857], [7.927, 5.914, 22.663], [7.922, 9.416, 22.662], [2.714, 7.426, 15.636], [3.932, 9.419, 24.254], [1.74, 4.168, 20.963], [5.401, 5.92, 22.856], [5.086, 7.669, 24.675], [2.473, 0.835, 16.309], [2.674, 9.419, 22.671], [5.694, 4.166, 19.104], [1.574, 5.783, 18.881], [2.617, 6.126, 20.529], [1.594, 2.578, 18.86], [7.892, 7.668, 24.615], [4.438, 5.592, 19.861], [8.031, 6.268, 11.896], [1.269, 7.672, 23.155], [3.664, 7.984, 20.082], [2.641, 0.669, 24.625], [2.234, 9.448, 20.463], [6.702, 7.541, 21.028], [3.938, 5.919, 24.251], [6.736, 0.739, 21.053], [6.521, 4.17, 23.148], [1.349, 7.654, 21.048], [10.332, 7.672, 24.679], [5.088, 4.169, 24.676], [2.644, 7.672, 24.627], [1.349, 0.714, 21.078], [6.888, 4.203, 20.926], [9.18, 9.419, 24.246], [2.678, 5.923, 22.67], [0.15, 2.421, 22.857], [5.396, 9.421, 22.858], [9.083, 7.809, 20.1], [9.182, 2.42, 24.247], [5.475, 0.925, 19.453], [8.001, 9.42, 20.556], [5.084, 0.67, 24.678], [0.317, 4.161, 19.301], [7.89, 0.672, 24.611], [10.331, 0.67, 24.675], [2.431, 9.534, 15.485], [9.638, 6.821, 15.595], [7.893, 4.172, 24.624], [5.316, 0.743, 17.467], [6.514, 0.671, 23.146], [7.924, 2.428, 22.663], [4.701, 7.267, 15.359], [0.153, 5.922, 22.862], [10.335, 4.168, 24.677], [1.272, 9.551, 18.768], [1.267, 0.67, 23.153], [9.182, 5.918, 24.249], [7.657, 2.526, 15.789], [0.566, 9.146, 16.027], [6.516, 7.671, 23.145], [6.876, 5.91, 18.914], [2.606, 2.218, 20.525], [9.065, 0.5, 20.009], [6.355, 9.392, 19.232], [2.676, 2.417, 22.672], [8.236, 5.888, 20.47], [5.398, 2.421, 22.858], [8.307, 2.399, 20.418], [3.699, 0.367, 20.171], [8.467, 4.615, 16.55], [5.74, 9.922, 13.072], [9.409, 5.55, 18.683], [6.769, 7.783, 15.337], [6.863, 2.43, 19.019], [4.55, 9.35, 15.302], [10.28, 9.704, 12.511], [6.484, 9.411, 16.853], [5.105, 7.571, 17.401], [0.07, 7.61, 17.996], [4.401, 2.737, 19.772], [5.351, 4.119, 17.168], [9.61, 0.719, 15.228], [4.107, 5.602, 14.071], [7.202, 4.698, 10.036], [4.372, 2.365, 15.942], [8.595, 9.152, 17.148], [9.424, 2.827, 18.62], [1.35, 5.291, 14.391], [9.094, 8.689, 14.927], [0.162, 0.945, 17.503]]}, "structure_after_r2SCAN": {"cell_angstrom": [10.5, 10.5, 30.0], "elements": "O O O O O O O O Si O Si O O O Si O Si O O Si O Si O O Si Si Si O O O Si O O O Si O Si O O O Si O O O O O O O O Si Si Si Si O Si O O O O Si O O Si O Si O Si O O O Si Si Hf O O Hf Hf O O O O Hf O O O O O Hf O Hf O O O O Hf O O Hf O Hf O Hf O O O O O O Hf O O O O Hf Hf Hf O Hf O O Hf O O O Hf O Hf O O O Hf Hf O O Hf O Hf O O O Hf O Hf O Ac Ac O O O O O Ce O Ac O O O O O Ac O O Ac Ce Ac", "tags": "001010101101101100101000000111100101010101101000101000101111001110101011212122221212212111121121211212122211222212112122112122122122112111121211111111111111111111111", "positions_angstrom": [[5.346, 7.885, 5.64], [6.791, 5.822, 6.041], [3.942, 1.351, 11.638], [0.037, 2.566, 6.856], [7.957, 8.982, 12.531], [3.437, 4.273, 8.275], [8.058, 1.86, 12.909], [1.665, 0.792, 5.888], [4.29, 6.36, 12.582], [5.968, 0.308, 10.269], [1.586, 2.216, 6.65], [9.713, 7.797, 10.726], [1.972, 9.214, 10.984], [2.336, 8.826, 7.387], [7.223, 10.124, 9.426], [2.335, 3.186, 10.562], [7.77, 0.373, 6.489], [4.191, 5.452, 6.017], [0.41, 4.443, 16.444], [1.474, 7.513, 7.863], [7.018, 4.323, 12.839], [8.383, 5.905, 6.31], [7.542, 0.557, 8.085], [5.347, 9.317, 7.837], [9.937, 8.491, 6.1], [5.214, 8.133, 8.951], [2.143, 9.734, 6.026], [2.628, 3.135, 13.304], [4.129, 8.212, 10.094], [6.188, 2.625, 11.237], [1.387, 10.123, 12.195], [5.153, 6.782, 8.036], [8.458, 3.424, 8.176], [5.607, 2.146, 13.779], [2.932, 2.97, 9.09], [4.916, 7.738, 13.132], [5.375, 6.476, 6.439], [5.301, 5.719, 11.49], [8.534, 5.994, 7.936], [2.876, 6.728, 11.812], [9.028, 3.075, 6.678], [7.329, 0.176, 14.708], [9.71, 5.168, 10.098], [8.937, 9.77, 6.19], [0.051, 5.992, 12.539], [9.098, 7.178, 5.564], [3.725, 9.862, 5.585], [1.899, 6.135, 7.083], [8.613, 10.158, 10.26], [8.52, 4.809, 9.046], [9.112, 9.131, 11.428], [2.922, 4.879, 6.844], [5.168, 9.394, 6.208], [10.449, 7.977, 7.555], [8.418, 1.411, 14.459], [0.84, 8.941, 5.321], [6.72, 8.53, 9.552], [2.361, 9.818, 13.427], [1.368, 1.189, 11.849], [2.554, 2.297, 11.96], [6.382, 10.398, 5.775], [2.355, 1.893, 8.037], [2.632, 7.807, 10.614], [4.431, 2.277, 9.256], [6.699, 2.744, 12.775], [8.192, 1.866, 5.981], [5.114, 1.678, 10.534], [2.261, 3.598, 6.053], [1.786, 7.172, 9.405], [8.988, 4.465, 5.826], [9.577, 6.278, 11.327], [6.861, 5.26, 11.489], [3.983, 2.728, 23.862], [9.54, 4.436, 20.377], [2.694, 4.481, 24.232], [5.483, 7.671, 19.133], [1.318, 4.48, 22.762], [0.195, 9.73, 22.466], [7.975, 6.223, 22.272], [7.97, 9.725, 22.271], [2.799, 7.512, 15.533], [3.98, 9.728, 23.863], [1.795, 4.462, 20.527], [5.448, 6.229, 22.464], [5.134, 7.978, 24.283], [2.422, 1.033, 15.929], [2.721, 9.728, 22.28], [5.713, 4.484, 18.72], [1.666, 6.109, 18.474], [2.638, 6.413, 20.15], [1.605, 2.754, 18.464], [7.939, 7.977, 24.224], [4.47, 5.88, 19.521], [8.003, 6.335, 11.799], [1.317, 7.981, 22.764], [3.737, 8.269, 19.826], [2.689, 0.978, 24.234], [2.338, 9.769, 20.07], [6.749, 7.882, 20.685], [3.985, 6.228, 23.86], [6.777, 1.059, 20.657], [6.569, 4.48, 22.757], [1.376, 7.978, 20.628], [10.38, 7.981, 24.287], [5.136, 4.479, 24.285], [2.691, 7.981, 24.236], [1.396, 1.001, 20.691], [6.915, 4.501, 20.548], [9.228, 9.728, 23.855], [2.725, 6.232, 22.279], [0.198, 2.73, 22.466], [5.444, 9.73, 22.467], [9.103, 8.11, 19.804], [9.23, 2.729, 23.856], [5.504, 1.264, 19.049], [8.028, 9.744, 20.182], [5.131, 0.979, 24.287], [0.415, 4.431, 18.638], [7.938, 0.981, 24.22], [10.378, 0.979, 24.284], [2.494, 9.65, 15.376], [9.704, 6.858, 15.354], [7.941, 4.481, 24.233], [5.324, 1.044, 17.07], [6.561, 0.98, 22.755], [7.972, 2.737, 22.272], [4.778, 7.315, 15.253], [0.201, 6.231, 22.471], [10.383, 4.478, 24.286], [1.522, 9.864, 18.297], [1.315, 0.98, 22.762], [9.23, 6.227, 23.858], [8.286, 2.645, 15.459], [0.605, 9.185, 15.686], [6.564, 7.98, 22.754], [6.92, 6.202, 18.569], [2.624, 2.526, 20.126], [9.119, 0.787, 19.614], [6.387, 9.712, 18.866], [2.723, 2.726, 22.28], [8.321, 6.139, 20.103], [5.446, 2.73, 22.466], [8.372, 2.722, 20.01], [3.794, 0.702, 19.894], [8.345, 4.866, 16.36], [5.744, 9.956, 12.952], [9.416, 5.877, 18.331], [6.838, 7.958, 15.146], [6.878, 2.772, 18.625], [4.591, 9.447, 15.118], [10.346, 9.658, 12.384], [6.471, 9.697, 16.57], [5.143, 7.878, 17.18], [0.122, 7.919, 17.811], [4.363, 3.044, 19.21], [5.504, 4.56, 16.731], [9.811, 0.668, 14.67], [4.075, 5.597, 14.008], [7.169, 4.76, 9.967], [4.127, 2.753, 15.555], [8.647, 9.447, 16.844], [9.381, 3.099, 18.231], [1.317, 5.598, 14.509], [9.126, 8.814, 14.706], [0.102, 1.227, 17.086]]}, "run_times": ["melt and quench of 2 cells with the learned potential PET-MAD, 64 runs (165 atoms): 2,107 to 7,137 s each on 4 vCPUs (AMD EPYC, Intel Xeon).", "r²SCAN relaxation, 128 runs (165 atoms): 450 to 18,720 s each on 16 vCPUs (AMD EPYC, Intel Xeon).", "HSE06 single point, 4 runs (165 atoms): 809 to 3,202 s each on 16 vCPUs (AMD EPYC, Intel Xeon)."]}